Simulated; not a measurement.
{"formula": "La2Pd4AgAl3", "space_group": "P-4m2", "property": "optical response and colour of a metal", "method": {"name": "r²SCAN", "program": "dft", "known_error": "In our tests on 21 metals, its reflectance near 633 nm missed the measured one by 4 percentage points in the median, but by 19 to 28 in copper, TiN and AuAl₂, and in an earlier test by 38 in VN."}, "notes": ["The spectrum is that of independent particles, without local fields or spin–orbit coupling. The free electrons' damping isn't calculated, but taken as 0.1 eV. The transitions between bands are smeared by 0.1 eV, and their lifetimes, which would smooth peaks and dips, are left out.", "A reflectance is a flat surface's at normal incidence, and the colour is that of its mirror reflection in daylight. They and ε are means over polarisations. The film is free-standing and has that mean ε, and the sunlight is AM1.5G. The sphere is far smaller than the wavelength, and a value for a range is a mean over photon energy.", "r²SCAN misplaces the f levels of La, so the transitions from or to them are unreliable.", "The lowest plasmon is taken as the first energy at which ε₁ rises through zero with an ε₂ under 2, or under 5 if that zero is sharp. The strongest peak of energy loss can lie far higher. Over 8 eV ε₁ often grazes zero, so the plasmon can be many eV wide, and another zero could have counted. Its energy hasn't been tested against measurement."], "structure": {"cell": {"a": 4.363, "c": 10.546}, "sites": [["La", "2g", 0, 0.5, 0.2492], ["Pd", "1a", 0, 0, 0], ["Pd", "1b", 0.5, 0.5, 0], ["Pd", "2g", 0, 0.5, 0.6482], ["Ag", "1c", 0.5, 0.5, 0.5], ["Al", "1d", 0, 0, 0.5], ["Al", "2g", 0, 0.5, 0.8848]], "relaxed_in": "r²SCAN", "starting_structure": "a calculated one from the Alexandria database"}, "values": {"unscreened_plasma_energy_of_free_electrons_eV": 4.64, "least_unscreened_plasma_energy_over_polarisations_eV": 3.4, "polarisation_of_plasmon_and_onset": "across c", "lowest_plasmon_eV": 11.22, "interband_onset_eV": null, "reflectance_percent": {"450 nm": 48, "550 nm": 57, "633 nm": 62, "650 nm": 62}, "permittivity_at_633_nm": {"ε1": -7.5, "ε2": 12}, "interband_ε2": {"0.5 eV": 101, "0.75 eV": 50, "1 eV": 34, "1.25 eV": 20, "1.5 eV": 16, "2 eV": 11, "3 eV": 6.9, "5 eV": 5.7}, "plasmonic_quality_−ε1/ε2_at_633_nm": 0.63, "colour_CIELAB": {"L*": 80, "a*": 0, "b*": 10, "C*": 10}, "sunlight_absorbed_by_an_opaque_piece_percent": 34, "daylight_through_a_10_nm_film_percent": 37, "width_of_hyperbolic_range_eV": 0.0, "absorption_of_a_small_sphere_in_water_um2_per_um3": {"400 to 700 nm": 28, "700 to 1350 nm": 5.0}, "mean_interband_ε2_from_800_to_2500_nm": 39}, "ground_state": {"method": "r²SCAN", "program": "dft", "energy_above_hull_meV_per_atom": 48, "magnetic_order": "none"}, "notes_on_the_results": {"notes": ["The free electrons' plasma energy is 4.64 eV (5.1 across c and 3.4 along c). The plasmon is given for light polarised across c, where the crystal conducts best. With the transitions between bands, the lowest plasmon lies at 11.22 eV, where that polarisation's ε₁ rises through zero and ε₂, with the free electrons' part, is 1.5.", "For light polarised across c, the ε₂ of the transitions between bands is already over 1 at 0.3 eV, the lowest energy that is looked at, so no onset is given. A clear window, in which it stays under 1 just above the plasmon, is looked for only where the plasmon lies under 5 eV.", "At 633 nm, depending on the polarisation, it reflects 60% across c and 64% along c, a contrast of 4 points.", "The absorption of a small sphere of it in water has no strong, clear peak between 0.5 and 5 eV, but rises to 72 μm² per μm³ by 5 eV. The sphere's plasmon needs ε₁ near −3.5 and a small ε₂.", "From 2.66 eV to 3.62 eV, ε₁ is negative for one polarisation and positive for another, and that is the widest of several such stretches. But to count as hyperbolic it has to be larger in size than ε₂ in both, and no such range is 0.05 eV wide. Within that stretch it comes nearest at 3.04 eV, where ε is −1.9 + 6.4i across c and 1.7 + 8.7i along c."]}, "run_times": {"this_property": ["r²SCAN single point with independent-particle optics (10 atoms, 294 k-points, 147-point k-mesh for the optics, 168 bands, k·p interpolation between the k-points): 1.8 min on 4 vCPUs (AMD EPYC)."]}}